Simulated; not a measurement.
{"formula": "NaSrP3O9", "space_group": "P-1", "property": "elastic stiffness", "method": {"name": "r²SCAN, from the stresses under strains of about 1% with the atoms relaxed, at 0 K", "program": "dft", "known_error": "In our tests of r²SCAN on semiconductors and insulators without moments, the bulk modulus was typically 6% from the measured one (167 crystals), and the shear modulus 4%, mostly too high (57)."}, "notes": ["The constants are the independent ones, in Voigt's notation, with x along a and y in the plane of a and b.", "The first three moduli are a polycrystal's, as Hill's means of Reuss's and Voigt's bounds, and they give the sound speeds and the Debye temperature. The hydrostatic bulk modulus is a single crystal's, in the limit of zero pressure. The minimum conductivity is Cahill's estimate of what vibrations alone would carry in the same solid fully disordered, at high temperature, and isn't the crystal's.", "An elastically stable crystal can still have unstable vibrations.", "The remaining notes are on the crystal's structure and ground state.", "The gap in r²SCAN is typically 20 to 30% too narrow, by our tests."], "structure": {"cell": {"a": 6.826, "b": 7.158, "c": 7.733, "alpha": 83.95, "beta": 80.48, "gamma": 82.96}, "sites": [["Na", "2i", 0.0354, 0.1299, 0.1555], ["Sr", "2i", 0.4888, 0.769, 0.857], ["P", "2i", 0.1032, 0.6186, 0.2232], ["P", "2i", 0.2975, 0.8356, 0.4442], ["P", "2i", 0.3342, 0.2886, 0.7715], ["O", "2i", 0.1315, 0.3539, 0.6992], ["O", "2i", 0.147, 0.7642, 0.0726], ["O", "2i", 0.1615, 0.4152, 0.2], ["O", "2i", 0.1894, 0.6683, 0.3918], ["O", "2i", 0.2462, 0.8437, 0.6377], ["O", "2i", 0.2699, 0.0087, 0.3228], ["O", "2i", 0.3196, 0.1148, 0.8983], ["O", "2i", 0.416, 0.4436, 0.8423], ["O", "2i", 0.4683, 0.2444, 0.5868]], "relaxed_in": "r²SCAN", "starting_structure": "a calculated one from the Materials Project"}, "values": {"bulk_modulus_GPa": 52.7, "shear_modulus_GPa": 28.3, "young_modulus_GPa": 71.9, "poisson_ratio": 0.27, "elastically_stable": true, "elastic_constants_GPa": {"C11": 158, "C12": 28.0, "C13": 34.7, "C22": 92.6, "C23": 26.3, "C33": 73.1, "C44": 22.2, "C55": 30.9, "C66": 25.9, "C14": 5.3, "C15": 0.3, "C16": -22.9, "C24": -2.2, "C25": 2.1, "C26": 1.6, "C34": -0.2, "C35": 8.6, "C36": 4.0, "C45": 1.9, "C46": 4.4, "C56": -0.5}, "density_g_per_cm3": 3.13, "hydrostatic_bulk_modulus_GPa": 49.6, "bulk_modulus_bounds_GPa": [49.6, 55.8], "shear_modulus_bounds_GPa": [25.1, 31.5], "universal_anisotropy_index": 1.4, "bulk_over_shear_modulus": 1.86, "young_moduli_along_x_y_z_GPa": [109, 80.5, 55.5], "linear_compressibilities_along_x_y_z_per_TPa": [2.91, 7.12, 10.1], "longitudinal_sound_speed_km_per_s": 5.37, "transverse_sound_speed_km_per_s": 3.0, "mean_sound_speed_km_per_s": 3.34, "debye_temperature_K": 422, "minimum_lattice_thermal_conductivity_W_per_m_K": 1.1}, "ground_state": {"method": "r²SCAN", "program": "dft", "energy_above_hull_meV_per_atom": 0, "magnetic_order": "none"}, "run_times": {"this_property": ["r²SCAN relaxation in a fixed cell for the elastic constants, 13 runs (28 atoms, 60 k-points): from 24 s (5 steps) to 52 s (8 steps) on 16 vCPUs (AMD EPYC), summing to 8.5 min."]}}